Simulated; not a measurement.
{"formula": "As2O3", "space_group": "P2_1", "property": "Bader charges", "method": {"name": "r²SCAN+rVV10, with Bader's analysis of the density", "program": "our DFT code", "known_error": "In our tests on over 100 crystals, our DFT code's and VASP's mean charges of an element differed by 0.01 e in the median, and by about 0.3 e at most, in perchlorates, where our DFT code's match a calculation with all the electrons."}, "notes": ["A Bader charge is not an oxidation state: in a salt it's usually smaller, and in an alloy it also counts how the atoms share the space.", "Our own script averages the atoms' charges, and gives any maximum of the density on a bond between two like atoms of a non-metal or metalloid to those atoms.", "The remaining notes are on the crystal's structure and ground state.", "A crystal with this formula and space group has been made, but this one began from another, predicted structure, and needn't have the same arrangement of atoms.", "The gap in r²SCAN+rVV10 is typically 20 to 30% too narrow, by our tests."], "caution": "The crystal's structure or ground state is in some doubt; see the notes after the results.", "structure": {"cell": {"a": 8.049, "b": 4.536, "c": 8.886, "beta": 101.8}, "sites": [["As", "2a", 0.0603, 0, 0.1257], ["As", "2a", 0.1342, 0.3475, 0.559], ["As", "2a", 0.3647, -0.0137, 0.9466], ["As", "2a", 0.4265, 0.4261, 0.3741], ["O", "2a", 0.0238, 0.3774, 0.0696], ["O", "2a", 0.0743, 0.7269, 0.5348], ["O", "2a", 0.2186, 0.3056, 0.3859], ["O", "2a", 0.281, -0.0229, 0.1199], ["O", "2a", 0.4274, 0.3662, 0.9584], ["O", "2a", 0.4552, 0.602, 0.5605]], "relaxed_in": "r²SCAN+rVV10", "starting_structure": "a calculated one from the Alexandria database"}, "values": {"mean_charges_e": {"As": 1.83, "O": -1.22}, "mean_basin_volumes_Å3": {"As": 17.2, "O": 15.0}}, "ground_state": {"method": "r²SCAN+rVV10", "program": "our DFT code", "energy_above_hull_meV_per_atom": 8, "magnetic_order": "none"}, "notes_on_the_results": {"notes": ["The remaining notes are on the crystal's structure and ground state.", "The crystal's relaxation moved far from the starting structure.", "The crystal lies 8 meV per atom above another structure of this formula, a measured one (COD 9009693) in space group P2_1/c."]}, "run_times": {"this_property": ["Our DFT code, r²SCAN+rVV10 single point with Bader charges (20 atoms, 120 k-points): 19 s on 16 vCPUs (AMD EPYC)."]}}